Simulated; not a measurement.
{"formula": "CsRbPdI4", "space_group": "Pmmm", "property": "effective masses", "method": {"name": "r²SCAN+rVV10 without spin–orbit coupling or phonons, as the bare bands' conductivity masses, averaged over each edge's carriers at 300 K", "program": "The DFT code and BoltzTraP2 26.3.1", "known_error": "In our tests against HSE06 with spin–orbit coupling, r²SCAN's mean masses were 8% off for the electrons of 12 semiconductors and 13% off for the holes of nine, which were mostly too light."}, "notes": ["A carrier's mass is the harmonic mean over directions.", "The distance to the next band is the least at one k-point, among the states within 0.1 eV of the edge.", "Spin–orbit coupling on its heavy atoms can change the masses markedly.", "Coordinates of k are in the reciprocal axes of the conventional cell.", "The remaining notes are on the crystal's structure and ground state.", "In our tests on compounds of Rh, Ir, Pd, Pt or Au with oxygen or a halogen, the gap in r²SCAN+rVV10 was typically 30 to 50% narrower than HSE06's, which may itself be too wide."], "values": {"electron_mass_mₑ": 0.72, "electron_masses_by_direction_mₑ": {"along b": 0.45, "along c": 0.56, "along a": 7.4}, "electron_density_of_states_mass_mₑ": 1.1, "effective_density_of_conduction_states_at_300_K_per_cm3": 3.1e+19, "conduction_bottom_at": "zone-boundary point k = (0, 0.5, 0.5)", "distance_to_the_next_conduction_band_eV": 3.72, "hole_mass_mₑ": 1.0, "hole_masses_by_direction_mₑ": {"along b": 0.65, "along c": 0.78, "along a": 6.7}, "hole_density_of_states_mass_mₑ": 1.4, "effective_density_of_valence_states_at_300_K_per_cm3": 4.3e+19, "valence_top_at": "zone-boundary point k = (0.5, 0, 0)", "distance_to_the_next_valence_band_eV": 0.16}, "structure": {"cell": {"a": 4.871, "b": 8.033, "c": 8.324}, "sites": [["Cs", "1a", 0, 0, 0], ["Rb", "1g", 0, 0.5, 0.5], ["Pd", "1d", 0.5, 0, 0.5], ["I", "4v", 0.5, 0.2341, 0.2768]], "relaxed_in": "r²SCAN+rVV10", "starting_structure": "a calculated one from the Open Quantum Materials Database"}, "ground_state": {"method": "r²SCAN+rVV10", "program": "dft", "energy_above_hull_meV_per_atom": 28, "magnetic_order": "none"}, "run_times": {"this_property": ["r²SCAN+rVV10 single point with band energies (7 atoms, 45 k-points, bands at 39 k-points): 26 s on 4 vCPUs (Intel Xeon).", "r²SCAN+rVV10 single point with band energies, 5 runs (7 atoms, 45 k-points): from 7 s (bands at 249 k-points) to 23 s (bands at 320 k-points) on 16 vCPUs, summing to 71 s.", "BoltzTraP2, band interpolation and Boltzmann transport (7 atoms, 5 bands, 555 irreducible k-points): 14 s on 4 vCPUs (AMD EPYC).", "Together these used 22 vCPU-minutes."]}}